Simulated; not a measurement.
{"formula": "Al4C3", "space_group": "R-3m", "property": "elastic stiffness", "method": {"name": "r²SCAN, from the stresses under strains of about 1% with the atoms relaxed, at 0 K", "program": "dft", "known_error": "In our tests of r²SCAN on semiconductors and insulators without moments, the bulk modulus was typically 6% from the measured one (167 crystals), and the shear modulus 4%, mostly too high (57)."}, "notes": ["The constants are the independent ones, in Voigt's notation, with x along a and y in the plane of a and b.", "The first three moduli are a polycrystal's, as Hill's means of Reuss's and Voigt's bounds, and they give the sound speeds and the Debye temperature. The hydrostatic bulk modulus is a single crystal's, in the limit of zero pressure. The minimum conductivity is Cahill's estimate of what vibrations alone would carry in the same solid fully disordered, at high temperature, and isn't the crystal's.", "An elastically stable crystal can still have unstable vibrations.", "The remaining notes are on the crystal's structure and ground state.", "The gap in r²SCAN is typically 20 to 30% too narrow, by our tests."], "values": {"bulk_modulus_GPa": 171, "shear_modulus_GPa": 124, "young_modulus_GPa": 300, "poisson_ratio": 0.21, "elastically_stable": true, "elastic_constants_GPa": {"C11": 348, "C12": 119, "C13": 54.9, "C33": 389, "C44": 116, "C14": -14.8}, "density_g_per_cm3": 2.98, "hydrostatic_bulk_modulus_GPa": 171, "bulk_modulus_bounds_GPa": [171, 171], "shear_modulus_bounds_GPa": [122, 127], "universal_anisotropy_index": 0.2, "bulk_over_shear_modulus": 1.38, "young_moduli_along_x_y_z_GPa": [301, 301, 376], "linear_compressibilities_along_x_y_z_per_TPa": [1.9, 1.9, 2.03], "longitudinal_sound_speed_km_per_s": 10.6, "transverse_sound_speed_km_per_s": 6.45, "mean_sound_speed_km_per_s": 7.13, "debye_temperature_K": 942, "minimum_lattice_thermal_conductivity_W_per_m_K": 2.6}, "measured": ["Measured: bulk modulus 233 GPa.", "Measured: density 2.95 g/cm³ (D71).", "Measured: density 2.99 g/cm³ (theoretical density).", "Measured: density 2.95 g/cm³ (hexagonal, 298 K)."], "structure": {"cell": {"a": 3.337, "c": 24.948}, "sites": [["Al", "6c", 0, 0, 0.1301], ["Al", "6c", 0, 0, 0.2935], ["C", "3a", 0, 0, 0], ["C", "6c", 0, 0, 0.2168]], "relaxed_in": "r²SCAN", "starting_structure": "a measured one from the Crystallography Open Database"}, "ground_state": {"method": "r²SCAN", "program": "dft", "energy_above_hull_meV_per_atom": 0, "magnetic_order": "none"}, "run_times": {"this_property": ["r²SCAN relaxation in a fixed cell for the elastic constants, 4 runs (7 atoms, 338 k-points, 5 steps): 10 to 14 s each on 16 vCPUs, summing to 51 s."]}}